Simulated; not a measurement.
{"formula": "Ga4SnS7", "space_group": "Pc", "property": "relaxed structure and ground state", "method": {"name": "r²SCANh", "program": "dft", "in_general": "The crystal is relaxed with density functional theory in a plane-wave PAW code, using r²SCANh, a hybrid of r²SCAN with a tenth of exact exchange, with spin. DFT starts from a learned potential's guess (PET-MAD or PET-OMat) where that lies near the starting structure, and from the starting structure too where the guess goes far. A few collinear magnetic orders are tried wherever a moment survives, and the relaxation keeps the starting symmetry unless such an order lowers it. All this is at 0 K, for perfectly ordered crystals, without zero-point energy, spin–orbit coupling, a Hubbard U or long-range dispersion forces. Here r²SCAN relaxes each crystal first and searches its magnetic orders. r²SCANh then relaxes it again on a coarser k-mesh, and its energy is corrected to the usual mesh by the change that r²SCAN shows between the two. That leaves an error of about 2 meV per atom in an insulator, and up to 20 in a metal. Where both functionals give a crystal no moments and a gap of over 0.15 eV, and r²SCAN shows that the coarser mesh displaces its structure, that is corrected in the same way."}, "values": {"volume_Å3_per_atom": 23.4, "density_g_per_cm3": 3.68, "formation_energy_eV_per_atom": -0.8, "band_gap_eV": 3.3, "least_direct_gap_eV": 3.52, "magnetic_order": "none"}, "structure": {"cell": {"a": 7.304, "b": 6.411, "c": 12.497, "beta": 106.35}, "sites": [["Ga", "2a", 0, 0.0605, 0], ["Ga", "2a", 0.2489, 0.425, 0.508], ["Ga", "2a", 0.3702, 0.2473, 0.2424], ["Ga", "2a", 0.5042, 0.0728, 0.0021], ["Sn", "2a", 0.8486, 0.3674, 0.1981], ["S", "2a", 0.0915, 0.0652, 0.1914], ["S", "2a", 0.2164, 0.2435, 0.9299], ["S", "2a", 0.3626, 0.4198, 0.6923], ["S", "2a", 0.4762, 0.2624, 0.4366], ["S", "2a", 0.6026, 0.0617, 0.1933], ["S", "2a", 0.7326, 0.2583, 0.9569], ["S", "2a", 0.9632, 0.2698, 0.4358]], "relaxed_in": "r²SCANh", "starting_structure": "a measured one from the Crystallography Open Database", "before_relaxation": {"space_group": "Pc", "cell": {"a": 7.269, "b": 6.361, "c": 12.408, "beta": 106.56}, "sites": [["Ga", "2a", 0, 0.0627, 0], ["Ga", "2a", 0.2514, 0.4225, 0.5097], ["Ga", "2a", 0.3738, 0.2488, 0.2437], ["Ga", "2a", 0.5075, 0.0757, 0.0021], ["Sn", "2a", 0.8498, 0.3801, 0.1976], ["S", "2a", 0.0915, 0.0692, 0.1931], ["S", "2a", 0.2169, 0.2449, 0.9285], ["S", "2a", 0.368, 0.4135, 0.6951], ["S", "2a", 0.4828, 0.2634, 0.4391], ["S", "2a", 0.6094, 0.0647, 0.1948], ["S", "2a", 0.7327, 0.2652, 0.9536], ["S", "2a", 0.9613, 0.2716, 0.4375]]}}, "measured": ["Measured at an unlisted temperature: a = 7.269 Å, b = 6.361 Å, c = 12.408 Å and β = 106.56° (Luo et al., Chemistry of Materials, 2014; COD 4001920). The relaxed volume is 2.1% larger. In the measured cell, the relaxed fractional coordinates put every atom within 0.09 Å of its measured place."], "notes_on_the_results": {"notes": ["Relaxed Ga₄SnS₇: space group Pc, 24 atoms in the primitive cell, 23.40 Å³ per atom, 3.68 g/cm³", "Neighbours: Ga1, Ga2, Ga3 and Ga4 have 4 S at 2.22 to 2.34 Å [GaS₄ tetrahedron, angles 103 to 118°]. Sn has 4 S at 2.64 to 2.98 Å [SnS₄, all to one side, with angles of 78 to 154°]. S1, S5 and S7 have 2 Ga at 2.25 to 2.29 Å (103 to 106° apart) and 1 Sn at 2.64 to 2.92 Å. S2 and S4 have 3 Ga at 2.29 to 2.34 Å. S3 has 2 Ga at 2.22 Å (104° apart). S6 has 2 Ga at 2.25 and 2.26 Å (107° apart) and 1 Sn at 2.98 Å. The shortest Ga–Ga distance is 3.51 Å and Ga–Sn 3.53 Å.", "Formation energy: −0.800 eV per atom, from α-Ga (space group Cmce), grey Sn (space group Fd-3m) and orthorhombic S₈ (space group Fddd).", "Magnetism: no moments.", "r²SCAN had relaxed the crystal to 23.48 Å³ per atom.", "Band gap (r²SCANh): 3.30 eV, indirect, from the zone-boundary point k = (0.5, 0, 0) to Γ. The least direct gap is 3.52 eV, at Γ. On this structure r²SCAN's gap is 2.71 eV, and its least direct gap is 2.92 eV. Here k is in the reciprocal axes of the conventional cell."]}, "run_times": {"this_calculation": ["The learned potential PET-MAD, first guess at the structure, which DFT may not use (24 atoms): 11 s on 4 vCPUs (AMD EPYC).", "r²SCAN single point, 3 runs (24 atoms): from 11 s (24 k-points, spin-polarised) to 24 s (72 k-points) on 16 vCPUs (AMD EPYC), summing to 48 s.", "r²SCAN single point (24 atoms, 12 k-points): 11 s on 4 vCPUs (AMD EPYC).", "r²SCAN relaxation (24 atoms, 24 k-points, 6 steps): 16 s on 16 vCPUs (AMD EPYC).", "r²SCANh relaxation (24 atoms, 12 k-points, 6 steps): 60 s on 16 vCPUs (AMD EPYC).", "r²SCAN single point with band energies, 2 runs (24 atoms, 24 k-points): 11 s (bands at 26 k-points) and 25 s (bands at 70 k-points) on 16 vCPUs (AMD EPYC).", "r²SCANh single point with band energies (24 atoms, 24 k-points, bands at 2 k-points): 56 s on 32 vCPUs (AMD EPYC).", "Together these used 74 vCPU-minutes."]}}